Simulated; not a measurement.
{"formula": "KCN7", "space_group": "P2_1/c", "property": "effective masses", "method": {"name": "r²SCAN without spin–orbit coupling or phonons, as the bare bands' conductivity masses, averaged over each edge's carriers at 300 K", "program": "The DFT code and BoltzTraP2 26.3.1"}, "notes": ["A carrier's mass is the harmonic mean over directions.", "The distance to the next band is the least at one k-point, among the states within 0.1 eV of the edge.", "A density-of-states mass gives the effective density of states at 300 K, and can lie under the conductivity mass where a band isn't parabolic.", "Values are capped at 50 mₑ. A heavier mass is only rough, and the interpolation's noise can make it far too light.", "Coordinates of k are in the reciprocal axes of the conventional cell.", "The remaining notes are on the crystal's structure and ground state.", "The gap in r²SCAN is typically 20 to 30% too narrow, by our tests."], "caution": "Some of these results are doubtful; see the notes after them.", "structure": {"cell": {"a": 9.837, "b": 6.322, "c": 8.561, "beta": 95.66}, "sites": [["K", "4e", 0.1701, 0.233, 0.0749], ["C", "4e", 0.2828, 0.6874, 0.2598], ["N", "4e", 0.1141, 0.7239, 0.3905], ["N", "4e", 0.1613, 0.5875, 0.8616], ["N", "4e", 0.1896, 0.5756, 0.3271], ["N", "4e", 0.2696, 0.6046, 0.7779], ["N", "4e", 0.3795, 0.584, 0.1795], ["N", "4e", 0.4603, 0.2331, 0.956], ["N", "4e", 0.4595, 0.6926, 0.112]], "relaxed_in": "r²SCAN", "starting_structure": "a measured one from the Crystallography Open Database"}, "values": {"electron_mass_mₑ": 7.1, "electron_masses_by_direction_mₑ": {"along b": 2.9, "at 2° from c": 14, "at 2° from the normal to the bc plane": "over 50"}, "electron_density_of_states_mass_mₑ": 7.3, "effective_density_of_conduction_states_at_300_K_per_cm3": 4.9e+20, "conduction_bottom_at": "zone-boundary point k = (0.5, 0, 0)", "distance_to_the_next_conduction_band_eV": 0.0, "hole_mass_mₑ": "over 50", "hole_masses_by_direction_mₑ": {"at 22° from c": 40, "at 16° from [101]": "over 50", "along b": "over 50"}, "hole_density_of_states_mass_mₑ": 29, "effective_density_of_valence_states_at_300_K_per_cm3": 4e+21, "valence_top_at": "near k = (0.18, 0.03, 0.4)", "distance_to_the_next_valence_band_eV": 0.0}, "ground_state": {"method": "r²SCAN", "program": "dft", "energy_above_hull_meV_per_atom": 384, "magnetic_order": "none"}, "notes_on_the_results": {"notes": ["Electrons, whose edge lies at the zone-boundary point k = (0.5, 0, 0): 2.92 mₑ along b, 13.7 at 2° from c and 220 at 2° from the normal to the bc plane, with a harmonic mean of 7.14. Their density-of-states mass, with all bands and valleys, is 7.26 mₑ. At the edge's own wavevector, the next band lies 0.10 eV higher. Among the states within 0.1 eV of the edge, that vertical distance falls to zero.", "Holes, whose edge lies at a point near k = (0.18, 0.03, 0.4): 40.4 mₑ at 22° from c, 96 at 16° from [101] and 120 along b, with a harmonic mean of 69. Their density-of-states mass, with all bands and valleys, is 29.3 mₑ. At the edge's own wavevector, the next band lies 0.03 eV lower. Among the states within 0.1 eV of the edge, that vertical distance falls to zero."], "on_the_method": {"known_error": "We have no test on bands as narrow as its electrons' and holes', whose masses depend strongly on the functional, and whose real carriers often hop as small polarons."}}, "run_times": {"this_property": ["r²SCAN single point with band energies, 5 runs (36 atoms, 18 k-points): from 12 s (bands at 33 k-points) to 52 s (bands at 320 k-points) on 16 vCPUs (AMD EPYC), summing to 2.8 min.", "r²SCAN single point with band energies (36 atoms, 18 k-points, bands at 2 k-points): 12 s on 4 vCPUs (AMD EPYC).", "BoltzTraP2, band interpolation and Boltzmann transport (36 atoms, 8 bands, 357 irreducible k-points): 3 s on 4 vCPUs (Intel Xeon).", "Together these used 46 vCPU-minutes."]}}